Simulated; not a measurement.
{"material": "ZrIr₃ on Ge(001)", "family": "metallic compounds on silicon and germanium", "design": {"semiconductor": "Ge", "face": "(001)", "contact": "ZrIr3"}, "name": "ZrIr₃ on Ge(001)", "semiconductor": "Ge", "semiconductor_face": "(001)", "contact": "ZrIr3", "contact_structure": "relaxed from COD 1523584", "contact_space_group": "Pm-3m", "spin": "none, so any magnetic order is left out", "terminating_element": null, "segregated_element": null, "method": "Periodic cells of alternating semiconductor and contact, each with two interfaces and its own orientation of the contact, which takes the strain. The learned potential PET-MAD chose each cell's endings and arrangement. Our DFT code then relaxed all but the semiconductor's middle in r²SCAN (PAW, 480 eV). A barrier joins r²SCAN's Fermi level to the bulk's HSE06 band edges through the electrostatic potential in that middle, with spin–orbit coupling in the valence edge. It and the interface energy are means of the cell's two interfaces. The interface energy is against the bulk semiconductor and the strained contact, whose strain energy is the learned potential's, at the chemical potentials given, which are in the middle of any range that is left free, and against the pure element for any added atoms. That with no reservoir has each cell at the potentials that favour it least, of those that the two crystals allow. A relaxation has settled once its forces are under 0.12 eV/Å and the next step promises under 0.03 eV, or once they are under 0.35 eV/Å and two steps have gained under 0.03 eV.", "check_against_measurements": {"summary": "This method failed its comparison with measurements on such contacts. Against published barriers of 12 compound contacts on Si and Ge, half of them sputtered nitrides and most with one reading, it was 0.30 eV off (root mean square). The difference between two contacts was 0.36 eV off, which is worse than the 0.26 eV of predicting none, and had the right sign in only 7 of 18 pairs that differ by 0.2 eV or more. Three of the nitrides, including the worst miss, had an amorphous layer at the interface, which the calculation lacks, but it fails without them too. SiGe and interface energies are unchecked. So these values are this method's, and aren't known to be a real contact's.", "properties": {}}, "known_limit": "In the comparison with measurements, six of the seven contacts on Ge whose electron barriers were calculated under 0.35 eV measure 0.49 to 0.60 eV. So a low calculated electron barrier on Ge, or a high one for holes, is probably not a real contact's.", "notes": ["with one cell, the barrier is that of the arrangement found, and another search could give a different one", "every interface is clean and at 0 K; the search lets the outer 3 to 4 Å of each crystal mix, which for a reactive metal can take up most or all of the contact, as that may be only 11 Å thick", "the search is short and can miss the lowest arrangement, and the barriers have no image lowering or band bending", "the k-mesh is shifted to leave out the zone's centre, so states at a band's very edge aren't sampled; a negative barrier means that the Fermi level lies in the band, and its size is rough", "VASP supplied the band edges' small steps from the k-mesh to the true extrema, and the spin–orbit shift"], "electron_barrier_eV": 0.49, "hole_barrier_eV": 0.16, "hse06_band_gap_eV": 0.65, "interface_energy_J_per_m2": 0.35, "interface_energy_with_no_reservoir_J_per_m2": 0.89, "values_are": "means over the cells", "cells_without_a_result": 0, "barrier_standard_error_eV": 0.14, "barrier_standard_error_is": "from the 0.14 eV by which such a contact's cells usually scatter", "chemical_potentials_against_the_elements_eV": {"Ge": 0.0, "Zr": -1.61, "Ir": -0.54}, "cells": [{"contact_face": "(100)", "contact_strains_percent": [1.5, 1.5], "area_angstrom2": 64.4, "formula": "Ge72Ir40Zr16", "electron_barrier_eV": 0.49, "hole_barrier_eV": 0.16, "interface_energy_J_per_m2": 0.35, "k_mesh": [4, 4, 1], "largest_force_eV_per_angstrom": 0.042, "relaxation_settled": true, "thickest_mixed_layer_angstrom": 0.0, "contact_atoms": 56, "contact_atoms_over_3.6_angstrom_from_the_semiconductors": 40, "structure_from_the_learned_potential": {"lattice_angstrom": [[8.027, 0.0, 0.0], [0.0, 8.027, 0.0], [-4.04, -2.022, 39.575]], "species": ["Ir", "Ir", "Ir", "Ir", "Ir", "Ir", "Ir", "Ir", "Zr", "Zr", "Zr", "Zr", "Ir", "Ir", "Ir", "Ir", "Ge", "Ge", "Ge", "Ge", "Ge", "Ge", "Ge", "Ge", "Ge", "Ge", "Ge", "Ge", "Ge", "Ge", "Ge", "Ge", "Ge", "Ge", "Ge", "Ge", "Ge", "Ge", "Ge", "Ge", "Ge", "Ge", "Ge", "Ge", "Ge", "Ge", "Ge", "Ge", "Ge", "Ge", "Ge", "Ge", "Ge", "Ge", "Ge", "Ge", "Ge", "Ge", "Ge", "Ge", "Ge", "Ge", "Ge", "Ge", "Ge", "Ge", "Ge", "Ge", "Ge", "Ge", "Ge", "Ge", "Ge", "Ge", "Ge", "Ge", "Ge", "Ge", "Ge", "Ge", "Ge", "Ge", "Ge", "Ge", "Ge", "Ge", "Ge", "Ge", "Ir", "Ir", "Ir", "Ir", "Zr", "Zr", "Zr", "Zr", "Ir", "Ir", "Ir", "Ir", "Ir", "Ir", "Ir", "Ir", "Zr", "Zr", "Zr", "Zr", "Ir", "Ir", "Ir", "Ir", "Ir", "Ir", "Ir", "Ir", "Ir", "Ir", "Ir", "Ir", "Zr", "Zr", "Zr", "Zr", "Ir", "Ir", "Ir", "Ir"], "cartesian_positions_angstrom": [[2.018, 2.018, -16.568], [2.018, 6.032, -16.568], [6.032, 6.032, -16.567], [6.032, 2.018, -16.567], [4.026, 8.037, -16.561], [8.039, 4.024, -16.561], [8.039, 8.037, -16.561], [4.026, 4.024, -16.561], [8.04, 6.03, -14.715], [4.026, 2.017, -14.715], [4.026, 6.03, -14.715], [8.04, 2.017, -14.715], [2.018, 8.036, -14.584], [2.018, 4.023, -14.584], [6.031, 8.036, -14.584], [6.031, 4.023, -14.584], [8.036, 8.035, -12.841], [4.023, 8.035, -12.841], [8.036, 4.022, -12.841], [4.023, 4.022, -12.841], [8.039, 2.014, -11.377], [4.025, 6.027, -11.377], [4.025, 2.014, -11.377], [8.039, 6.028, -11.377], [6.032, 2.014, -9.967], [2.018, 2.014, -9.967], [6.032, 6.027, -9.966], [2.018, 6.027, -9.966], [2.012, 8.034, -8.54], [6.026, 4.02, -8.539], [2.012, 4.02, -8.539], [6.026, 8.034, -8.539], [8.031, 4.018, -7.111], [4.018, 0.004, -7.111], [4.018, 4.018, -7.11], [8.031, 0.004, -7.11], [4.014, 6.024, -5.684], [4.014, 2.01, -5.685], [0.001, 6.024, -5.684], [0.001, 2.011, -5.685], [6.02, 2.007, -4.257], [6.02, 6.02, -4.257], [2.007, 2.007, -4.257], [2.007, 6.02, -4.257], [6.02, 4.013, -2.838], [6.02, 8.027, -2.838], [2.007, 4.013, -2.838], [2.007, 8.027, -2.838], [0.0, 0.0, -1.419], [0.0, 4.013, -1.419], [4.013, 0.0, -1.419], [4.013, 4.013, -1.419], [0.0, 2.007, 0.0], [0.0, 6.02, 0.0], [4.013, 2.007, 0.0], [4.013, 6.02, 0.0], [2.007, 6.02, 1.419], [2.007, 2.007, 1.419], [6.02, 6.02, 1.419], [6.02, 2.007, 1.419], [2.007, 8.027, 2.838], [2.007, 4.013, 2.838], [6.02, 8.027, 2.838], [6.02, 4.013, 2.838], [4.013, 4.013, 4.257], [4.013, 0.0, 4.257], [8.027, 4.013, 4.257], [8.027, 0.0, 4.257], [4.01, 6.02, 5.684], [4.01, 2.006, 5.684], [8.023, 6.02, 5.685], [8.023, 2.006, 5.685], [6.015, 6.016, 7.111], [2.002, 2.002, 7.112], [2.002, 6.016, 7.112], [6.015, 2.002, 7.112], [6.014, 4.009, 8.54], [2.001, 4.009, 8.54], [6.014, 8.021, 8.54], [2.001, 8.022, 8.54], [8.019, 4.004, 9.95], [8.019, 8.017, 9.95], [4.006, 8.017, 9.95], [4.006, 4.004, 9.95], [8.011, 6.011, 11.412], [8.01, 1.998, 11.412], [3.998, 6.011, 11.412], [3.998, 1.998, 11.413], [1.993, 1.997, 13.158], [6.006, 1.997, 13.158], [6.006, 6.01, 13.158], [1.993, 6.01, 13.158], [-0.012, 8.019, 13.284], [8.014, 4.005, 13.284], [4.0, 4.005, 13.284], [4.0, 8.018, 13.284], [8.014, 6.012, 15.13], [4.001, 1.999, 15.13], [8.014, 1.999, 15.13], [4.001, 6.012, 15.13], [6.007, 4.006, 15.137], [6.007, 8.02, 15.136], [1.994, 4.006, 15.137], [1.994, 8.02, 15.137], [3.997, 4.008, 17.128], [3.997, 8.021, 17.128], [8.01, 4.008, 17.128], [8.01, 8.021, 17.128], [6.005, 6.011, 17.107], [6.005, 1.998, 17.107], [1.992, 6.012, 17.107], [1.992, 1.998, 17.107], [6.006, 4.007, 19.072], [6.006, 8.02, 19.072], [1.992, 4.007, 19.072], [1.992, 8.021, 19.072], [4.0, 6.014, 19.072], [4.0, 2.001, 19.072], [8.014, 6.014, 19.072], [8.014, 2.001, 19.072], [3.996, 4.009, 21.015], [3.996, 8.022, 21.015], [8.01, 4.009, 21.015], [8.01, 8.022, 21.015], [6.004, 6.013, 21.041], [6.004, 1.999, 21.041], [1.991, 6.013, 21.041], [1.991, 1.999, 21.041]]}, "structure_relaxed_in_r2scan": {"lattice_angstrom": [[8.027, 0.0, 0.0], [0.0, 8.027, 0.0], [-4.037, -2.019, 39.516]], "species": ["Ir", "Ir", "Ir", "Ir", "Ir", "Ir", "Ir", "Ir", "Zr", "Zr", "Zr", "Zr", "Ir", "Ir", "Ir", "Ir", "Ge", "Ge", "Ge", "Ge", "Ge", "Ge", "Ge", "Ge", "Ge", "Ge", "Ge", "Ge", "Ge", "Ge", "Ge", "Ge", "Ge", "Ge", "Ge", "Ge", "Ge", "Ge", "Ge", "Ge", "Ge", "Ge", "Ge", "Ge", "Ge", "Ge", "Ge", "Ge", "Ge", "Ge", "Ge", "Ge", "Ge", "Ge", "Ge", "Ge", "Ge", "Ge", "Ge", "Ge", "Ge", "Ge", "Ge", "Ge", "Ge", "Ge", "Ge", "Ge", "Ge", "Ge", "Ge", "Ge", "Ge", "Ge", "Ge", "Ge", "Ge", "Ge", "Ge", "Ge", "Ge", "Ge", "Ge", "Ge", "Ge", "Ge", "Ge", "Ge", "Ir", "Ir", "Ir", "Ir", "Zr", "Zr", "Zr", "Zr", "Ir", "Ir", "Ir", "Ir", "Ir", "Ir", "Ir", "Ir", "Zr", "Zr", "Zr", "Zr", "Ir", "Ir", "Ir", "Ir", "Ir", "Ir", "Ir", "Ir", "Ir", "Ir", "Ir", "Ir", "Zr", "Zr", "Zr", "Zr", "Ir", "Ir", "Ir", "Ir"], "cartesian_positions_angstrom": [[2.017, 2.014, -16.539], [2.017, 6.027, -16.539], [6.031, 6.027, -16.539], [6.031, 2.014, -16.539], [4.024, 8.034, -16.549], [8.037, 4.021, -16.549], [8.037, 8.034, -16.549], [4.024, 4.021, -16.549], [8.038, 6.027, -14.717], [4.024, 2.014, -14.717], [4.024, 6.027, -14.717], [8.038, 2.014, -14.717], [2.018, 8.034, -14.601], [2.017, 4.02, -14.601], [6.031, 8.034, -14.601], [6.031, 4.02, -14.601], [8.035, 8.033, -12.846], [4.022, 8.033, -12.846], [8.035, 4.02, -12.846], [4.022, 4.02, -12.846], [8.035, 2.013, -11.392], [4.021, 6.026, -11.391], [4.021, 2.013, -11.392], [8.035, 6.026, -11.391], [6.027, 2.011, -9.974], [2.014, 2.011, -9.974], [6.027, 6.024, -9.972], [2.014, 6.024, -9.972], [2.011, 8.031, -8.543], [6.024, 4.016, -8.543], [2.011, 4.016, -8.543], [6.024, 8.031, -8.543], [8.03, 4.016, -7.115], [4.016, 0.001, -7.115], [4.017, 4.016, -7.115], [8.03, 0.001, -7.115], [4.014, 6.021, -5.686], [4.014, 2.008, -5.688], [0.001, 6.021, -5.686], [0.001, 2.008, -5.688], [6.02, 2.007, -4.257], [6.02, 6.02, -4.257], [2.007, 2.007, -4.257], [2.007, 6.02, -4.257], [6.02, 4.013, -2.838], [6.02, 8.027, -2.838], [2.007, 4.013, -2.838], [2.007, 8.027, -2.838], [0.0, 0.0, -1.419], [0.0, 4.013, -1.419], [4.013, 0.0, -1.419], [4.013, 4.013, -1.419], [0.0, 2.007, 0.0], [0.0, 6.02, 0.0], [4.013, 2.007, 0.0], [4.013, 6.02, 0.0], [2.007, 6.02, 1.419], [2.007, 2.007, 1.419], [6.02, 6.02, 1.419], [6.02, 2.007, 1.419], [2.007, 8.027, 2.838], [2.007, 4.013, 2.838], [6.02, 8.027, 2.838], [6.02, 4.013, 2.838], [4.013, 4.013, 4.257], [4.013, 0.0, 4.257], [8.027, 4.013, 4.257], [8.027, 0.0, 4.257], [4.009, 6.019, 5.687], [4.009, 2.006, 5.687], [8.023, 6.019, 5.688], [8.023, 2.006, 5.688], [6.015, 6.018, 7.117], [2.002, 2.004, 7.117], [2.002, 6.018, 7.117], [6.014, 2.004, 7.117], [6.013, 4.011, 8.549], [1.999, 4.01, 8.549], [6.013, 8.024, 8.549], [1.999, 8.024, 8.549], [8.019, 4.009, 9.97], [8.019, 8.022, 9.97], [4.005, 8.022, 9.969], [4.005, 4.009, 9.969], [8.017, 6.015, 11.426], [8.016, 2.002, 11.426], [4.004, 6.015, 11.426], [4.004, 2.002, 11.426], [1.995, 2.001, 13.184], [6.008, 2.001, 13.184], [6.008, 6.015, 13.184], [1.995, 6.015, 13.184], [-0.012, 8.021, 13.299], [8.015, 4.008, 13.299], [4.001, 4.008, 13.299], [4.001, 8.022, 13.299], [8.014, 6.015, 15.132], [4.001, 2.002, 15.132], [8.014, 2.002, 15.132], [4.001, 6.015, 15.132], [6.008, 4.008, 15.122], [6.008, 8.021, 15.122], [1.995, 4.008, 15.122], [1.995, 8.021, 15.122], [4.001, 4.008, 17.114], [4.001, 8.022, 17.114], [8.014, 4.008, 17.114], [8.014, 8.022, 17.114], [6.008, 6.015, 17.103], [6.008, 2.002, 17.103], [1.994, 6.015, 17.103], [1.994, 2.002, 17.103], [6.007, 4.008, 19.051], [6.007, 8.022, 19.051], [1.994, 4.008, 19.051], [1.994, 8.022, 19.051], [4.001, 6.015, 19.051], [4.001, 2.001, 19.051], [8.014, 6.015, 19.051], [8.014, 2.001, 19.051], [4.001, 4.008, 20.987], [4.001, 8.022, 20.987], [8.014, 4.008, 20.987], [8.014, 8.022, 20.987], [6.007, 6.015, 21.0], [6.007, 2.002, 21.0], [1.994, 6.015, 21.0], [1.994, 2.002, 21.0]]}}], "notes_on_the_results": {"notes": ["the search could add or remove atoms at the chemical potentials given, as if from a reservoir, and the interface energy includes what that gained; had the two crystals been their only source, with pure elements left over, the same cells would give 0.89 J/m², or less if those elements reacted in turn"]}, "run_times": ["structure search with the learned potential PET-MAD, 3 runs (115 to 153 atoms): 753 to 1,116 s each on 16 vCPUs (AMD EPYC).", "r²SCAN relaxation in our DFT code (128 atoms): 226 s on 16 vCPUs (AMD EPYC).", "r²SCAN single point in our DFT code (128 atoms): 677 s on 16 vCPUs (AMD EPYC)."]}